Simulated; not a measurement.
{"formula": "PdCuAuZn", "space_group": "F-43m", "property": "Bader charges", "method": {"name": "r²SCAN, with Bader's analysis of the density", "program": "our DFT code", "known_error": "In our tests on over 100 crystals, our DFT code's and VASP's mean charges of an element differed by 0.01 e in the median, and by about 0.3 e at most, in perchlorates, where our DFT code's match a calculation with all the electrons."}, "notes": ["A Bader charge is not an oxidation state: in a salt it's usually smaller, and in an alloy it also counts how the atoms share the space.", "Our own script averages the atoms' charges, and gives any maximum of the density on a bond between two like atoms of a non-metal or metalloid to those atoms.", "Electrons between the atoms, as in an electride, count as an atom's unless the density has a maximum there.", "The values leave out spin–orbit coupling."], "structure": {"cell": {"a": 6.106}, "sites": [["Pd", "4a", 0, 0, 0], ["Cu", "4c", 0.25, 0.25, 0.25], ["Au", "4b", 0.5, 0.5, 0.5], ["Zn", "4d", 0.75, 0.75, 0.75]], "relaxed_in": "r²SCAN", "starting_structure": "a calculated one from the Alexandria database"}, "values": {"mean_charges_e": {"Pd": -0.31, "Cu": 0.29, "Au": -0.56, "Zn": 0.59}, "mean_basin_volumes_Å3": {"Pd": 16.3, "Cu": 11.1, "Au": 18.7, "Zn": 10.8}}, "ground_state": {"method": "r²SCAN", "program": "our DFT code", "energy_above_hull_meV_per_atom": 39, "magnetic_order": "none"}, "run_times": {"this_property": ["Our DFT code, r²SCAN single point with Bader charges (4 atoms, 16×16×16 k-mesh): 20 s on 4 vCPUs (AMD EPYC)."]}}